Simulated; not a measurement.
{"material": "amorphous SiO₂/largely crystalline HfO₂ with an oxide layer of 75% Dy and 25% Ca", "family": "dipole layers between amorphous silica and largely crystalline hafnia", "design": {"dopant": "Ca", "codopant": "Dy", "share": 75}, "added_cations_1e14_per_cm2": {"Ca": 1.81, "Dy": 5.44}, "method": "Learned potentials made this structure. NEP89 quenched the two films, and PET-MAD relaxed them, and then, with every mass set to 25 u, melted the middle of the stack at 5000 K, held it at 3200 K for 4.5 ps, cooled it to 1400 K in 9 ps and then to 100 K, and relaxed it. r²SCAN in our DFT code at 500 eV (PAW, Γ point, dipole correction) then relaxed it for up to 12 steps, towards 0.12 eV/Å. Atoms tagged 0 stayed where the potentials put them, and those tagged 2 moved as one body. The undoped stacks' and crystalline oxides' values were calculated beforehand in our DFT code, with the same PAW files. A threshold shift is the vacuum step of a blank, which is the same stack with a layer of HfO₂, less this stack's. The learned potential is poor for open 4f shells, so it melted Y in place of Dy, and only the DFT relaxation tells the two apart. There Dy is trivalent, with its 4f electrons held in the core, so their levels are left out of the gap.", "check_against_measurements": "This method missed its check: for six elements, differences between mean shifts were 0.32 V off, where 0.25 was allowed and predicting no change gives 0.44. That supports a large change's direction, and not its size. The other quantities are unchecked. No measured shift was compared for Ca. Measured with Dy alone, in other stacks: about −0.25 V from a 1 nm cap, of which an unknown share reached the interface (Van Elshocht et al., Journal of Vacuum Science and Technology B 27, 209, 2009).", "limits": "There is no silicon channel, gate metal or fixed charge, and the layer was put at the interface by hand. The potentials have no explicit long-range electrostatics. PET-MAD's energies favour large dipoles more than r²SCAN's do, so it probably exaggerates differences between layers. The slab's free faces can set its gap. The melt's height is fixed by an assumed volume for each oxide, which the added thickness mostly repeats.", "note": "This is one small glass. Its step scatters from glass to glass by 0.6 to 1.2 V, depending on the layer, so only the mean of many is a prediction. A state's shares are as our DFT code divides it among the atoms, and another division would give other shares.", "caution": "Some of these results are doubtful; see the notes after them.", "zero_of_the_shifts": "The blank only adds HfO₂ to HfO₂, which should shift nothing, yet its vacuum step lies 0.26 ± 0.05 V from that of the stack with no layer, for an unknown cause. So the zero of these shifts is unsure by about that much, and those from the blank were mostly more negative than the measured ones.", "threshold_shift_of_all_cells_V": {"mean": -0.595, "standard_error": 0.078, "cells": 128, "mean_from_the_stack_with_no_layer": -0.33}, "r2SCAN": {"vacuum_step_hafnia_less_silica_eV": -0.942, "slab_gap_eV": 4.223, "highest_filled_state_shares": {"O": 0.94, "Si": 0.0, "Hf": 0.04, "Dy": 0.01, "Ca": 0.0}, "lowest_empty_state_shares": {"O": 0.62, "Si": 0.15, "Hf": 0.02, "Dy": 0.2, "Ca": 0.01}, "threshold_shift_V": -0.519, "largest_force_left_eV_per_angstrom": 0.106, "dopants": {"Ca": {"effective_coordination_number": 5.68, "oxygen_bond_angstrom": 2.348, "share_of_its_oxygens_on_Si": 0.42, "share_of_its_oxygens_on_Hf": 0.75}, "Dy": {"effective_coordination_number": 4.89, "oxygen_bond_angstrom": 2.237, "share_of_its_oxygens_on_Si": 0.59, "share_of_its_oxygens_on_Hf": 0.59}}, "Si_O_Si_bridges": 39, "oxygens_on_one_Si": 19, "O_O_bonds": 0}, "structure_from_the_learned_potentials": {"cell_angstrom": [10.5, 10.5, 29.0], "elements": "O Si O O O O O O O O O O O Si Si Si O O Si Si O O O O Si Si O Si Si O Si O Si O O O O Si O Si Si O O O Si O O O O O Si O O O O O O O Si O Si O Si O O Si Si Si Si O O O Hf O O Hf Hf O O O O O O O O O O O O Hf O O O Hf O Hf O O O O O O Hf O Hf O O Hf Hf Hf O O Hf O O O Hf Hf O O O O Hf O Hf Hf O Hf O Hf O Hf O O Hf Hf O O O Hf O O O Hf Dy Dy O O Dy O O O O O Ca O O Dy Ca O Dy Dy O", "tags": "0110011100010000110011011111000110010011100000101001011000011110001100111112112222211121222111121121222111221121222211221121212211222112221112121111111111111111111", "positions_angstrom": [[9.02, 7.674, 6.082], [10.028, 1.833, 14.783], [3.519, 7.677, 10.555], [6.569, 7.898, 8.692], [5.704, 0.952, 7.734], [5.096, 9.444, 13.822], [3.278, 9.922, 15.516], [2.836, 1.356, 10.1], [7.184, 9.766, 6.144], [5.627, 4.313, 5.516], [6.888, 3.154, 7.401], [2.438, 9.108, 13.181], [9.786, 10.264, 6.042], [10.114, 6.482, 6.42], [3.222, 9.884, 6.362], [6.782, 3.162, 5.772], [0.948, 1.097, 14.187], [5.001, 6.738, 18.697], [4.653, 4.762, 6.782], [9.652, 3.538, 6.057], [5.491, 5.926, 10.243], [1.778, 9.526, 9.88], [3.261, 10.345, 7.914], [5.349, 2.445, 9.813], [3.136, 4.247, 12.829], [2.102, 7.843, 9.81], [0.308, 2.208, 16.257], [3.578, 8.865, 14.283], [9.175, 4.836, 8.679], [6.327, 1.685, 5.282], [5.993, 0.391, 6.21], [7.716, 9.89, 10.401], [5.752, 0.315, 13.162], [0.166, 2.249, 5.915], [3.303, 5.57, 6.357], [9.662, 9.002, 12.089], [5.41, 5.811, 7.748], [2.508, 6.942, 6.774], [5.54, 7.251, 12.399], [4.247, 1.893, 10.891], [7.879, 8.641, 9.387], [2.224, 7.022, 8.367], [3.272, 8.268, 6.282], [9.987, 6.098, 8.012], [8.67, 9.215, 6.573], [1.891, 0.118, 5.741], [8.696, 7.521, 10.225], [4.352, 3.371, 7.618], [4.923, 0.712, 11.781], [10.084, 5.055, 5.61], [0.534, 0.724, 6.444], [9.768, 4.376, 10.101], [1.067, 7.062, 6.063], [7.118, 10.009, 17.992], [3.676, 4.284, 14.35], [8.748, 9.251, 8.194], [8.274, 3.358, 5.201], [9.363, 3.619, 7.64], [5.638, 2.512, 8.207], [3.704, 2.983, 11.931], [8.515, 10.278, 11.773], [1.531, 4.084, 13.045], [9.829, 7.462, 11.381], [4.597, 10.316, 5.642], [0.81, 0.624, 8.074], [6.348, 6.304, 8.948], [3.731, 7.94, 18.742], [4.537, 6.641, 11.345], [2.168, 0.381, 8.964], [7.698, 5.417, 8.943], [7.288, 10.359, 12.82], [0.824, 7.364, 10.7], [1.779, 4.998, 19.677], [9.06, 3.698, 18.194], [7.08, 8.888, 20.147], [1.948, 0.802, 23.367], [1.933, 10.27, 19.725], [2.575, 6.661, 18.827], [3.697, 7.201, 23.798], [3.697, 10.008, 23.739], [7.196, 10.01, 23.747], [7.199, 1.951, 23.797], [3.698, 4.759, 23.744], [5.411, 1.338, 17.989], [7.031, 8.294, 16.097], [7.461, 2.935, 16.431], [8.938, 4.805, 21.791], [7.08, 5.257, 14.997], [8.946, 7.526, 21.983], [8.947, 0.804, 23.369], [5.446, 10.053, 21.785], [1.841, 1.129, 18.122], [0.402, 9.594, 16.499], [5.568, 10.372, 19.59], [0.057, 6.08, 19.409], [1.948, 6.053, 23.371], [0.237, 3.604, 20.164], [0.018, 5.302, 16.058], [8.937, 10.054, 21.785], [9.002, 1.111, 18.046], [7.196, 4.761, 23.752], [5.447, 4.805, 21.79], [5.449, 0.804, 23.37], [5.35, 3.809, 18.076], [5.525, 5.036, 19.669], [7.168, 6.295, 19.916], [3.697, 1.949, 23.797], [0.198, 3.39, 22.271], [1.778, 0.507, 16.152], [0.127, 2.335, 18.522], [1.945, 4.801, 21.788], [7.22, 1.04, 20.007], [3.7, 8.639, 22.268], [1.948, 2.274, 21.979], [5.448, 7.526, 21.985], [1.945, 10.05, 21.784], [6.963, 7.811, 18.238], [8.802, 10.184, 19.623], [0.195, 10.008, 23.736], [0.198, 7.201, 23.797], [0.13, 0.876, 19.928], [0.37, 8.877, 20.062], [0.198, 8.638, 22.267], [3.721, 0.948, 19.801], [7.198, 3.394, 22.274], [8.787, 5.174, 19.588], [7.199, 7.202, 23.799], [3.698, 3.39, 22.271], [8.06, 6.008, 17.646], [8.57, 4.675, 16.192], [0.199, 1.95, 23.796], [8.946, 6.055, 23.374], [5.45, 2.276, 21.985], [7.169, 3.71, 20.009], [7.217, 2.384, 18.335], [5.449, 6.054, 23.375], [8.948, 2.278, 21.983], [0.196, 4.759, 23.742], [1.847, 3.773, 18.07], [3.683, 2.464, 18.323], [3.659, 3.929, 20.053], [1.948, 7.524, 21.981], [2.448, 8.982, 18.151], [7.197, 8.643, 22.271], [1.034, 10.386, 12.262], [10.03, 4.26, 12.208], [3.954, 7.442, 14.905], [9.611, 6.318, 12.446], [1.66, 4.011, 15.553], [9.597, 0.963, 11.784], [4.961, 8.953, 18.084], [8.907, 0.734, 14.861], [3.238, 2.251, 16.333], [3.727, 8.759, 20.207], [5.506, 3.341, 15.354], [9.628, 3.288, 14.218], [9.004, 8.507, 18.3], [0.569, 7.767, 18.062], [5.439, 10.308, 16.236], [5.698, 1.364, 14.351], [6.06, 7.1, 14.454], [8.703, 9.838, 16.422], [3.514, 5.551, 11.971]]}, "structure_after_r2SCAN": {"cell_angstrom": [10.5, 10.5, 29.0], "elements": "O Si O O O O O O O O O O O Si Si Si O O Si Si O O O O Si Si O Si Si O Si O Si O O O O Si O Si Si O O O Si O O O O O Si O O O O O O O Si O Si O Si O O Si Si Si Si O O O Hf O O Hf Hf O O O O O O O O O O O O Hf O O O Hf O Hf O O O O O O Hf O Hf O O Hf Hf Hf O O Hf O O O Hf Hf O O O O Hf O Hf Hf O Hf O Hf O Hf O O Hf Hf O O O Hf O O O Hf Dy Dy O O Dy O O O O O Ca O O Dy Ca O Dy Dy O", "tags": "0110011100010000110011011111000110010011100000101001011000011110001100111112112222211121222111121121222111221121222211221121212211222112221112121111111111111111111", "positions_angstrom": [[9.02, 7.674, 6.082], [9.836, 1.973, 14.566], [3.512, 7.742, 10.507], [6.569, 7.898, 8.692], [5.704, 0.952, 7.734], [4.841, 9.377, 13.627], [3.065, 10.103, 15.239], [2.772, 1.41, 10.08], [7.184, 9.766, 6.144], [5.627, 4.313, 5.516], [6.888, 3.154, 7.401], [2.163, 9.19, 12.972], [9.786, 10.264, 6.042], [10.114, 6.482, 6.42], [3.222, 9.884, 6.362], [6.782, 3.162, 5.772], [0.754, 1.258, 13.948], [4.772, 6.79, 18.345], [4.653, 4.762, 6.782], [9.652, 3.538, 6.057], [5.477, 5.928, 10.227], [1.756, 9.545, 9.853], [3.261, 10.345, 7.914], [5.322, 2.474, 9.806], [3.083, 4.302, 12.724], [2.08, 7.869, 9.792], [0.13, 2.362, 16.012], [3.279, 8.941, 14.093], [9.175, 4.836, 8.679], [6.327, 1.685, 5.282], [5.993, 0.391, 6.21], [7.619, 9.927, 10.333], [5.61, 0.207, 13.029], [0.166, 2.249, 5.915], [3.303, 5.57, 6.357], [9.626, 9.119, 11.987], [5.41, 5.811, 7.748], [2.508, 6.942, 6.774], [5.369, 7.126, 12.42], [4.206, 1.911, 10.859], [7.852, 8.658, 9.373], [2.224, 7.022, 8.367], [3.272, 8.268, 6.282], [9.987, 6.098, 8.012], [8.67, 9.215, 6.573], [1.891, 0.118, 5.741], [8.659, 7.552, 10.234], [4.352, 3.371, 7.618], [4.848, 0.655, 11.64], [10.084, 5.055, 5.61], [0.534, 0.724, 6.444], [9.78, 4.382, 10.083], [1.067, 7.062, 6.063], [6.925, 10.085, 17.681], [3.683, 4.554, 14.201], [8.748, 9.251, 8.194], [8.274, 3.358, 5.201], [9.363, 3.619, 7.64], [5.638, 2.512, 8.207], [3.706, 2.976, 11.951], [8.391, 10.316, 11.716], [1.494, 4.079, 13.002], [9.82, 7.562, 11.36], [4.597, 10.316, 5.642], [0.81, 0.624, 8.074], [6.348, 6.304, 8.948], [3.505, 8.011, 18.42], [4.44, 6.617, 11.26], [2.168, 0.381, 8.964], [7.698, 5.417, 8.943], [7.152, 10.226, 12.752], [0.782, 7.393, 10.64], [1.554, 5.096, 19.38], [8.859, 3.758, 17.915], [6.879, 8.969, 19.833], [1.73, 0.884, 23.045], [1.716, 10.322, 19.407], [2.353, 6.734, 18.506], [3.479, 7.283, 23.476], [3.479, 10.09, 23.417], [6.978, 10.092, 23.425], [6.981, 2.033, 23.475], [3.48, 4.84, 23.422], [5.21, 1.41, 17.693], [6.747, 8.285, 15.857], [7.318, 2.949, 16.154], [8.72, 4.887, 21.469], [6.862, 5.225, 14.806], [8.728, 7.608, 21.661], [8.729, 0.886, 23.047], [5.228, 10.135, 21.464], [1.642, 1.219, 17.842], [0.18, 9.688, 16.202], [5.372, 10.456, 19.297], [-0.158, 6.17, 19.11], [1.73, 6.135, 23.049], [0.031, 3.695, 19.855], [-0.135, 5.419, 15.881], [8.718, 10.136, 21.463], [8.828, 1.155, 17.739], [6.977, 4.843, 23.43], [5.228, 4.887, 21.468], [5.231, 0.885, 23.049], [5.147, 3.882, 17.75], [5.317, 5.105, 19.348], [6.944, 6.376, 19.628], [3.479, 2.031, 23.475], [-0.02, 3.471, 21.949], [1.54, 0.61, 15.89], [-0.08, 2.406, 18.241], [1.727, 4.882, 21.467], [7.032, 1.106, 19.694], [3.481, 8.72, 21.946], [1.73, 2.356, 21.658], [5.23, 7.608, 21.664], [1.727, 10.131, 21.462], [6.763, 7.866, 17.96], [8.629, 10.235, 19.297], [-0.023, 10.09, 23.415], [-0.02, 7.283, 23.475], [-0.066, 0.958, 19.646], [0.142, 8.956, 19.714], [-0.02, 8.72, 21.945], [3.514, 1.014, 19.504], [6.98, 3.476, 21.952], [8.575, 5.259, 19.286], [6.981, 7.284, 23.478], [3.48, 3.472, 21.949], [7.849, 6.045, 17.376], [8.408, 4.703, 15.928], [-0.019, 2.031, 23.474], [8.728, 6.137, 23.052], [5.232, 2.358, 21.663], [6.952, 3.788, 19.697], [7.036, 2.432, 18.046], [5.23, 6.136, 23.053], [8.73, 2.36, 21.661], [-0.022, 4.841, 23.42], [1.655, 3.867, 17.785], [3.49, 2.54, 18.052], [3.456, 4.009, 19.738], [1.729, 7.605, 21.66], [2.234, 9.052, 17.813], [6.979, 8.725, 21.949], [0.901, 10.598, 12.057], [10.011, 4.42, 12.171], [3.494, 7.535, 14.819], [9.632, 6.46, 12.472], [1.584, 4.176, 15.44], [9.397, 1.056, 11.692], [4.752, 9.03, 17.824], [8.746, 0.851, 14.629], [3.036, 2.385, 16.056], [3.475, 8.809, 19.893], [5.362, 3.3, 15.137], [9.379, 3.426, 14.041], [8.798, 8.558, 17.969], [0.357, 7.804, 17.688], [5.219, 10.309, 16.004], [5.56, 1.278, 14.196], [5.602, 6.95, 14.484], [8.466, 9.857, 16.085], [3.328, 5.513, 11.694]]}, "notes_on_the_results": {"known_limit": "Where our DFT code holds a lanthanide's 4f shell in the core, it uses pslibrary's PAW files with an added f projector. That projector was set by agreement with VASP, so a repeat in VASP isn't wholly independent. "}, "run_times": ["melt and quench of 2 cells with the learned potential PET-MAD, 64 runs (163 atoms): 2,611 to 8,496 s each on 4 vCPUs (AMD EPYC, Intel Xeon).", "r²SCAN relaxation in our DFT code, 128 runs (163 atoms): 133 to 1,072 s each on 16 vCPUs (AMD EPYC, Intel Xeon).", "HSE06 single point in our DFT code, 4 runs (163 atoms): 507 to 1,267 s each on 16 vCPUs (AMD EPYC, Intel Xeon)."]}